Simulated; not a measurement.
{"material": "amorphous SiO₂/largely crystalline HfO₂ with an oxide layer of 75% Pr and 25% Sr", "family": "dipole layers between amorphous silica and largely crystalline hafnia", "design": {"dopant": "Sr", "codopant": "Pr", "share": 75}, "added_cations_1e14_per_cm2": {"Pr": 5.44, "Sr": 1.81}, "method": "Learned potentials made this structure. NEP89 quenched the two films, and PET-MAD relaxed them, and then, with every mass set to 25 u, melted the middle of the stack at 5000 K, held it at 3200 K for 4.5 ps, cooled it to 1400 K in 9 ps and then to 100 K, and relaxed it. r²SCAN in our DFT code at 500 eV (PAW, Γ point, dipole correction) then relaxed it for up to 12 steps, towards 0.12 eV/Å. Atoms tagged 0 stayed where the potentials put them, and those tagged 2 moved as one body. The undoped stacks' and crystalline oxides' values were calculated beforehand in our DFT code, with the same PAW files. A threshold shift is the vacuum step of a blank, which is the same stack with a layer of HfO₂, less this stack's. The learned potential is poor for open 4f shells, so it melted La in place of Pr, and only the DFT relaxation tells the two apart. There Pr is trivalent, with its 4f electrons held in the core, so their levels are left out of the gap.", "check_against_measurements": "This method missed its check: for six elements, differences between mean shifts were 0.32 V off, where 0.25 was allowed and predicting no change gives 0.44. That supports a large change's direction, and not its size. The other quantities are unchecked. No measured shift was compared for Pr. Measured with Sr alone, in other stacks: the most negative of five caps of unknown dose (Kirsch et al., Applied Physics Letters, 2008), whose shifts were 0.25 to 0.6 V in size (Sivasubramani et al., VLSI Symposium 2007).", "limits": "There is no silicon channel, gate metal or fixed charge, and the layer was put at the interface by hand. The potentials have no explicit long-range electrostatics. PET-MAD's energies favour large dipoles more than r²SCAN's do, so it probably exaggerates differences between layers. The slab's free faces can set its gap. The melt's height is fixed by an assumed volume for each oxide, which the added thickness mostly repeats.", "note": "This is one small glass. Its step scatters from glass to glass by 0.6 to 1.2 V, depending on the layer, so only the mean of many is a prediction. A state's shares are as our DFT code divides it among the atoms, and another division would give other shares.", "caution": "Some of these results are doubtful; see the notes after them.", "zero_of_the_shifts": "The blank only adds HfO₂ to HfO₂, which should shift nothing, yet its vacuum step lies 0.26 ± 0.05 V from that of the stack with no layer, for an unknown cause. So the zero of these shifts is unsure by about that much, and those from the blank were mostly more negative than the measured ones.", "threshold_shift_of_all_cells_V": {"mean": -0.801, "standard_error": 0.067, "cells": 128, "mean_from_the_stack_with_no_layer": -0.536}, "r2SCAN": {"vacuum_step_hafnia_less_silica_eV": -0.864, "slab_gap_eV": 4.211, "highest_filled_state_shares": {"Si": 0.02, "O": 0.94, "Hf": 0.04, "Pr": 0.0, "Sr": 0.0}, "lowest_empty_state_shares": {"Si": 0.01, "O": 0.48, "Hf": 0.13, "Pr": 0.32, "Sr": 0.05}, "threshold_shift_V": -0.403, "largest_force_left_eV_per_angstrom": 0.101, "dopants": {"Pr": {"effective_coordination_number": 5.62, "oxygen_bond_angstrom": 2.426, "share_of_its_oxygens_on_Si": 0.59, "share_of_its_oxygens_on_Hf": 0.44}, "Sr": {"effective_coordination_number": 5.32, "oxygen_bond_angstrom": 2.581, "share_of_its_oxygens_on_Si": 0.5, "share_of_its_oxygens_on_Hf": 0.5}}, "Si_O_Si_bridges": 40, "oxygens_on_one_Si": 16, "O_O_bonds": 0}, "structure_from_the_learned_potentials": {"cell_angstrom": [10.5, 10.5, 29.0], "elements": "Si O Si O O O O O O Si O O Si O O O Si O O O Si O O O Si O O O O O Si O Si Si Si Si Si Si O O O O O Si Si O O O Si O O Si O Si Si O O Si O Si O O O O Si O O O O O Si O O O O Hf O O O O Hf O O Hf O Hf Hf O O O O O Hf O Hf O Hf O Hf Hf Hf O Hf O Hf O Hf O Hf O O Hf O O Hf O Hf O O O O O O Hf Hf Hf Hf O O O O Hf O O O O O O O O O Hf O O Pr O Pr O Pr Pr O Pr O Sr Sr O Pr O O O O O O", "tags": "1101011001111011100000001111101011110001110010010010100110011011100100011222211212221212111121121112121222112221121122111211122112222222111122121111111111111111111", "positions_angstrom": [[9.263, 3.056, 12.907], [1.326, 10.305, 12.289], [9.562, 9.841, 6.303], [0.421, 7.91, 11.864], [8.583, 8.67, 5.694], [10.444, 2.59, 11.856], [2.572, 2.107, 11.729], [3.155, 3.699, 7.858], [9.185, 4.072, 5.598], [4.009, 7.216, 10.167], [1.982, 1.556, 14.224], [5.196, 1.133, 16.033], [6.704, 8.19, 9.409], [2.905, 9.26, 7.59], [8.044, 9.336, 14.537], [6.276, 3.16, 10.089], [2.407, 9.451, 9.164], [1.441, 1.63, 7.293], [7.373, 2.01, 5.777], [2.531, 6.176, 7.308], [7.741, 3.559, 6.229], [5.068, 5.57, 7.587], [2.299, 7.861, 5.367], [6.284, 1.317, 8.049], [2.436, 0.834, 12.881], [1.344, 3.053, 9.62], [9.38, 10.003, 11.239], [4.617, 7.245, 11.674], [6.946, 0.431, 11.839], [8.574, 0.166, 7.319], [7.828, 7.756, 14.493], [7.752, 3.458, 7.884], [4.833, 10.156, 16.819], [7.201, 2.4, 8.962], [6.556, 3.673, 11.686], [8.039, 0.153, 10.696], [7.122, 0.737, 6.792], [2.515, 6.272, 5.69], [0.587, 4.054, 7.313], [3.974, 0.299, 12.837], [8.632, 1.83, 13.744], [3.677, 5.686, 9.698], [2.121, 0.061, 5.389], [1.067, 1.28, 5.724], [6.165, 6.779, 11.948], [4.037, 5.784, 5.213], [10.129, 0.573, 5.39], [0.871, 9.654, 9.695], [3.575, 5.255, 8.142], [0.416, 9.106, 6.814], [8.129, 3.727, 11.936], [7.108, 8.424, 6.393], [6.613, 7.384, 13.372], [5.492, 5.781, 6.027], [1.964, 9.177, 6.264], [7.095, 9.707, 9.75], [6.12, 9.891, 17.888], [1.657, 3.068, 8.03], [7.347, 8.009, 7.953], [1.348, 3.142, 11.254], [7.113, 7.247, 10.688], [6.373, 9.893, 6.234], [3.298, 0.168, 9.638], [1.724, 4.549, 11.947], [0.408, 9.395, 11.268], [0.985, 2.749, 5.015], [1.237, 5.369, 5.142], [8.269, 1.523, 9.806], [6.233, 7.219, 5.761], [6.572, 4.59, 5.701], [0.334, 4.105, 5.712], [5.117, 7.962, 9.233], [9.089, 6.814, 14.173], [2.34, 8.23, 22.164], [0.577, 3.296, 23.979], [4.089, 7.116, 22.451], [5.835, 5.709, 21.965], [9.325, 1.513, 18.237], [4.033, 1.576, 20.353], [7.593, 0.489, 23.916], [5.848, 0.298, 19.833], [4.085, 3.3, 23.978], [0.584, 0.487, 23.922], [4.083, 1.865, 22.453], [9.479, 4.124, 18.667], [0.589, 7.113, 22.458], [9.124, 5.685, 19.884], [7.581, 3.299, 23.975], [3.719, 3.66, 16.922], [5.817, 7.083, 18.258], [0.346, 1.703, 20.356], [0.382, 6.143, 16.251], [9.331, 4.449, 23.552], [8.947, 6.746, 18.17], [5.819, 5.696, 19.75], [2.327, 0.453, 21.968], [9.41, 0.144, 19.758], [9.184, 9.349, 18.056], [7.652, 2.973, 18.735], [2.331, 4.448, 23.553], [2.658, 10.499, 19.734], [5.833, 2.98, 22.158], [1.944, 4.914, 16.633], [4.082, 5.74, 23.919], [0.579, 1.862, 22.45], [4.095, 8.548, 23.979], [7.465, 8.278, 18.464], [0.577, 6.606, 20.095], [5.834, 4.45, 23.547], [7.589, 8.549, 23.977], [5.84, 8.233, 22.156], [5.71, 3.169, 16.434], [2.598, 6.471, 17.883], [9.332, 5.709, 21.972], [2.548, 5.844, 19.852], [1.871, 4.158, 18.895], [9.342, 9.701, 23.548], [9.342, 8.23, 22.164], [4.159, 4.457, 19.961], [3.467, 10.08, 17.688], [7.555, 9.595, 20.008], [0.594, 8.546, 23.985], [5.627, 4.548, 15.08], [3.746, 2.904, 18.821], [0.476, 2.68, 18.578], [7.584, 1.865, 22.446], [5.842, 9.698, 23.548], [7.535, 6.988, 20.267], [4.324, 9.576, 20.13], [5.836, 0.456, 21.965], [7.58, 5.741, 23.924], [7.589, 7.116, 22.452], [4.086, 0.489, 23.921], [2.33, 2.977, 22.167], [9.338, 0.456, 21.961], [2.325, 5.704, 21.969], [0.814, 9.629, 19.598], [2.21, 1.612, 18.48], [4.135, 6.897, 20.37], [5.681, 2.057, 18.513], [0.583, 5.738, 23.929], [2.34, 9.698, 23.553], [7.639, 1.606, 20.266], [9.331, 2.983, 22.159], [6.513, 0.42, 14.059], [5.623, 2.71, 12.554], [4.955, 6.712, 16.101], [6.188, 4.488, 17.992], [8.824, 5.118, 16.021], [0.697, 6.218, 13.336], [6.005, 5.174, 11.905], [0.483, 7.956, 17.86], [7.288, 7.17, 15.937], [3.639, 3.804, 13.545], [10.366, 1.42, 15.329], [0.65, 3.326, 16.6], [4.813, 1.061, 10.816], [2.719, 5.567, 14.928], [4.965, 9.037, 15.653], [9.868, 4.164, 13.937], [7.483, 4.438, 20.159], [2.693, 8.068, 9.994], [7.719, 2.958, 16.61]]}, "structure_after_r2SCAN": {"cell_angstrom": [10.5, 10.5, 29.0], "elements": "Si O Si O O O O O O Si O O Si O O O Si O O O Si O O O Si O O O O O Si O Si Si Si Si Si Si O O O O O Si Si O O O Si O O Si O Si Si O O Si O Si O O O O Si O O O O O Si O O O O Hf O O O O Hf O O Hf O Hf Hf O O O O O Hf O Hf O Hf O Hf Hf Hf O Hf O Hf O Hf O Hf O O Hf O O Hf O Hf O O O O O O Hf Hf Hf Hf O O O O Hf O O O O O O O O O Hf O O Pr O Pr O Pr Pr O Pr O Sr Sr O Pr O O O O O O", "tags": "1101011001111011100000001111101011110001110010010010100110011011100100011222211212221212111121121112121222112221121122111211122112222222111122121111111111111111111", "positions_angstrom": [[9.197, 3.184, 12.833], [1.319, 10.291, 12.213], [9.562, 9.841, 6.303], [0.375, 7.937, 11.687], [8.583, 8.67, 5.694], [10.389, 2.659, 11.822], [2.511, 2.129, 11.742], [3.155, 3.699, 7.858], [9.185, 4.072, 5.598], [4.003, 7.313, 10.131], [1.886, 1.511, 14.212], [5.332, 1.499, 15.774], [6.715, 8.243, 9.395], [2.905, 9.26, 7.59], [8.169, 9.538, 14.155], [6.209, 3.164, 10.069], [2.388, 9.574, 9.135], [1.441, 1.63, 7.293], [7.373, 2.01, 5.777], [2.531, 6.176, 7.308], [7.741, 3.559, 6.229], [5.068, 5.57, 7.587], [2.299, 7.861, 5.367], [6.284, 1.317, 8.049], [2.373, 0.826, 12.863], [1.336, 3.081, 9.615], [9.349, 10.096, 11.217], [4.613, 7.357, 11.638], [6.825, 0.556, 11.642], [8.574, 0.166, 7.319], [7.936, 7.976, 14.255], [7.752, 3.458, 7.884], [4.988, 10.514, 16.562], [7.176, 2.42, 8.955], [6.497, 3.76, 11.652], [8.022, 0.226, 10.621], [7.122, 0.737, 6.792], [2.515, 6.272, 5.69], [0.587, 4.054, 7.313], [3.942, 0.364, 12.804], [8.508, 1.988, 13.667], [3.636, 5.781, 9.674], [2.121, 0.061, 5.389], [1.067, 1.28, 5.724], [6.146, 6.861, 11.915], [4.037, 5.784, 5.213], [10.129, 0.573, 5.39], [0.832, 9.73, 9.618], [3.575, 5.255, 8.142], [0.416, 9.106, 6.814], [8.081, 3.823, 11.824], [7.108, 8.424, 6.393], [6.574, 7.504, 13.342], [5.492, 5.781, 6.027], [1.964, 9.177, 6.264], [7.17, 9.746, 9.65], [6.307, 10.279, 17.581], [1.657, 3.068, 8.03], [7.347, 8.009, 7.953], [1.311, 3.178, 11.244], [7.125, 7.339, 10.691], [6.373, 9.893, 6.234], [3.208, 0.371, 9.492], [1.734, 4.566, 11.932], [0.359, 9.444, 11.18], [0.985, 2.749, 5.015], [1.237, 5.369, 5.142], [8.301, 1.596, 9.757], [6.233, 7.219, 5.761], [6.572, 4.59, 5.701], [0.334, 4.105, 5.712], [5.128, 8.021, 9.195], [9.106, 6.94, 13.913], [2.587, 8.645, 21.855], [0.824, 3.711, 23.67], [4.336, 7.531, 22.142], [6.081, 6.125, 21.656], [9.596, 1.909, 17.944], [4.274, 2.0, 20.042], [7.84, 0.904, 23.607], [6.088, 0.689, 19.53], [4.332, 3.715, 23.669], [0.83, 0.902, 23.613], [4.329, 2.28, 22.144], [9.736, 4.528, 18.399], [0.836, 7.528, 22.149], [9.364, 6.098, 19.592], [7.827, 3.714, 23.666], [3.984, 4.054, 16.592], [6.034, 7.472, 17.962], [0.61, 2.094, 20.053], [0.603, 6.534, 15.903], [9.578, 4.864, 23.244], [9.191, 7.133, 17.866], [6.07, 6.113, 19.452], [2.574, 0.868, 21.659], [9.656, 0.526, 19.441], [9.418, 9.771, 17.677], [7.908, 3.376, 18.489], [2.577, 4.863, 23.244], [2.884, 10.921, 19.433], [6.079, 3.396, 21.849], [2.137, 5.321, 16.379], [4.328, 6.155, 23.61], [0.825, 2.278, 22.142], [4.342, 8.963, 23.67], [7.693, 8.662, 18.093], [0.82, 7.02, 19.772], [6.08, 4.865, 23.238], [7.835, 8.964, 23.668], [6.086, 8.648, 21.847], [6.011, 3.514, 16.147], [2.85, 6.891, 17.565], [9.578, 6.124, 21.663], [2.81, 6.263, 19.547], [2.125, 4.573, 18.605], [9.588, 10.116, 23.239], [9.589, 8.646, 21.855], [4.412, 4.885, 19.628], [3.637, 10.436, 17.434], [7.802, 9.998, 19.651], [0.84, 8.961, 23.676], [5.974, 4.937, 14.863], [4.007, 3.315, 18.507], [0.745, 3.09, 18.29], [7.831, 2.28, 22.138], [6.088, 10.113, 23.239], [7.785, 7.406, 19.95], [4.552, 10.006, 19.854], [6.083, 0.871, 21.656], [7.826, 6.156, 23.616], [7.835, 7.531, 22.143], [4.332, 0.904, 23.612], [2.577, 3.392, 21.858], [9.584, 0.871, 21.652], [2.572, 6.12, 21.66], [1.04, 10.027, 19.29], [2.473, 2.036, 18.172], [4.382, 7.315, 20.064], [5.94, 2.456, 18.217], [0.83, 6.153, 23.62], [2.587, 10.114, 23.244], [7.892, 2.002, 19.976], [9.578, 3.398, 21.85], [6.479, 0.53, 13.866], [5.571, 2.822, 12.566], [5.174, 7.016, 15.803], [6.48, 4.873, 17.696], [8.964, 5.494, 15.854], [0.769, 6.31, 13.186], [5.972, 5.268, 11.806], [0.719, 8.316, 17.609], [7.503, 7.563, 15.795], [3.529, 3.644, 13.706], [10.188, 1.709, 15.354], [0.896, 3.707, 16.324], [4.688, 1.228, 10.794], [2.9, 5.8, 14.632], [5.139, 9.402, 15.387], [9.828, 4.296, 13.84], [7.731, 4.85, 19.884], [2.735, 8.247, 10.032], [8.007, 3.295, 16.372]]}, "notes_on_the_results": {"known_limit": "Where our DFT code holds a lanthanide's 4f shell in the core, it uses pslibrary's PAW files with an added f projector. That projector was set by agreement with VASP, so a repeat in VASP isn't wholly independent. "}, "run_times": ["melt and quench of 2 cells with the learned potential PET-MAD, 64 runs (163 atoms): 2,326 to 5,967 s each on 4 vCPUs (AMD EPYC, Intel Xeon).", "r²SCAN relaxation in our DFT code, 128 runs (163 atoms): 181 to 1,067 s each on 16 vCPUs (AMD EPYC, Intel Xeon).", "HSE06 single point in our DFT code, 4 runs (163 atoms): 485 to 1,467 s each on 16 vCPUs (AMD EPYC, Intel Xeon)."]}